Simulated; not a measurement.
{"formula": "CaAg2SiTe4", "space_group": "I-42m", "property": "electronic permittivity and Born charges", "method": {"name": "HSE06 perturbation theory, with the ions held, on the structure from r²SCAN+rVV10", "program": "dft", "known_error": "In our tests of HSE06 on 19 crystals without moments, the electronic permittivity was typically 2% from the measured one, and at worst 35% too low."}, "notes": ["The indices and the reflectance, at normal incidence, hold well below the gap and above the vibrations, and the polarisability is by Clausius and Mossotti's relation. A single permittivity is a mean over directions, and the single index and the reflectance follow from the mean electronic permittivity. The principal indices are listed lowest first, and the birefringence is their spread.", "Tensors have x along a and y in the plane of a and b, and a Born tensor is that of the atom at its site's listed position, with a row for each direction of the field.", "The structure's stability wasn't tested in HSE06.", "The values leave out spin–orbit coupling.", "The remaining notes are on the crystal's structure and ground state.", "r²SCAN+rVV10 puts Cu's and Ag's filled d levels too high, so such a compound's gap is typically 0.6 to 1.1 eV too narrow, and can close."], "caution": "Some of these results are doubtful; see the notes after them.", "values": {"electronic_permittivity": 6.91, "refractive_index": 2.63, "principal_refractive_indices": [2.629, 2.629, 2.63], "birefringence": 0.001, "reflectance_below_the_gap": 0.202, "electronic_polarisability_Å3_per_formula_unit": 40.9, "electronic_permittivity_tensor": [[6.91, 0, 0], [0, 6.91, 0], [0, 0, 6.92]], "born_charges_e": [{"site": "Ag", "mean": 1.01, "tensor": [[1.13, -0.02, 0], [0.02, 1.13, 0], [0, 0, 0.77]]}, {"site": "Ca", "mean": 2.44, "tensor": [[2.68, 0, 0], [0, 2.68, 0], [0, 0, 1.97]]}, {"site": "Si", "mean": 2.33, "tensor": [[2.15, 0, 0], [0, 2.15, 0], [0, 0, 2.69]]}, {"site": "Te", "mean": -1.7, "tensor": [[-1.77, -0.46, -0.09], [-0.46, -1.77, -0.09], [0.27, 0.27, -1.55]]}]}, "structure": {"cell": {"a": 6.788, "c": 11.22}, "sites": [["Ag", "4d", 0, 0.5, 0.25], ["Ca", "2a", 0, 0, 0], ["Si", "2b", 0, 0, 0.5], ["Te", "8i", 0.2137, 0.2137, 0.3707]], "relaxed_in": "r²SCAN+rVV10", "starting_structure": "a calculated one from the Alexandria database"}, "ground_state": {"method": "r²SCAN+rVV10", "program": "dft", "energy_above_hull_meV_per_atom": 83, "magnetic_order": "none"}, "notes_on_the_results": {"notes": ["Those differ slightly, which adds to the error of any difference between the runs, and can by itself fail a check.", "The field's first k-mesh was too coarse, so HSE06's response is from a finer one.", "Where the gap without exact exchange is narrow or closed, as it is here, HSE06's electronic permittivity can be far off."]}, "run_times": {"this_property": ["HSE06 single point (8 atoms, 16 k-points): 12 s on 16 vCPUs (AMD EPYC).", "HSE06 DFPT permittivity and Born charges with their ground state (8 atoms, 16 k-points): 6.6 min on 16 vCPUs (AMD EPYC).", "r²SCAN DFPT permittivity and Born charges with their ground state (8 atoms, 16 k-points): 4.0 min on 4 vCPUs (Intel Xeon).", "r²SCAN DFPT permittivity and Born charges with their ground state (8 atoms, 75 k-points, further k-points of its own for the field's response): 20 s on 16 vCPUs (AMD EPYC).", "HSE06 DFPT permittivity and Born charges with their ground state (8 atoms, 75 k-points, further k-points of its own for the field's response): 2.9 min on 32 vCPUs (AMD EPYC).", "Together these used 3.7 vCPU-hours."]}}